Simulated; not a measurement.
{"formula": "SrZnOSe", "space_group": "Cmc2_1", "property": "large polarons", "method": {"name": "r²SCAN, by Fröhlich's model and Feynman's solution of it, from the band masses, the Born charges and the vibrations at Γ", "program": "dft", "known_error": "In our tests on six simple semiconductors and halides, the electrons' coupling lay within 20% of the value that follows from measurements in five (listed by Devreese, arXiv:cond-mat/0004497) and was half of it in CuCl (whose measured phonon we took from memory), and holes, edges of d or f bands and compounds of Pb, Bi or Po weren't tested."}, "notes": ["Spin–orbit coupling is left out. Where an edge is made of the levels of Se, other than s levels, it can change that carrier's mass severalfold, and the other values change with the mass.", "Masses are in electron masses, at the polar phonons' energy from each band edge, and α is the Fröhlich coupling. The model leaves out short-range forces, which can trap a carrier whatever its α.", "The remaining notes are on the crystal's structure and ground state.", "The gap in r²SCAN is typically 20 to 30% too narrow, by our tests."], "caution": "The crystal's structure or ground state is in some doubt; see the notes after the results.", "values": {"electron_frohlich_coupling": 1.18, "electron_polaron_binding_meV": 44, "electron_polaron_mass_m_e": 0.31, "hole_frohlich_coupling": 2.04, "hole_polaron_binding_meV": 77, "hole_polaron_mass_m_e": 1.0, "mean_longitudinal_polar_phonon_meV": 37}, "structure": {"cell": {"a": 4.055, "b": 13.526, "c": 6.13}, "sites": [["Sr", "4a", 0, 0.1484, 0], ["Zn", "4a", 0, 0.4393, 0.0967], ["O", "4a", 0, 0.4432, 0.4184], ["Se", "4a", 0, 0.1629, 0.4999]], "relaxed_in": "r²SCAN", "starting_structure": "a calculated one from the Open Quantum Materials Database"}, "ground_state": {"method": "r²SCAN", "program": "dft", "energy_above_hull_meV_per_atom": 21, "magnetic_order": "none"}, "notes_on_the_results": {"notes": ["ε∞ is 4.60 and ε₀ is 10.4, and 1/ε∞ − 1/ε₀, as a mean over directions, is 0.120. The longitudinal polar modes that screen most lie between 21 and 70 meV. One mean stands for them only roughly.", "Electrons, at Γ: the conductivity mass is 0.25, and α uses ⟨√m⟩² = 0.25. Summed over the polar modes, α is 1.18, and with a mean phonon of 37 meV the length √(ħ/2mω) is 20.6 Å. The polaron is bound by 44.0 meV, and its mass is 0.31.", "Holes, at Γ: the conductivity mass is 0.57, and α uses ⟨√m⟩² = 0.73. Summed over the polar modes, α is 2.04, and with a mean phonon of 37 meV the length √(ħ/2mω) is 12.0 Å. The polaron is bound by 76.9 meV, and its mass is 1.0. With the band's anisotropy, the coupling adds to the polaron's mass, to first order, as α = 2.91 would in a round band. By direction and band, the masses run from about 0.18 to 2.6 or more, so one mass stands for them only roughly. The band is no ellipsoid, and by a rough estimate its warping could change the polaron's mass by a tenth to a fifth.", "Each band within 0.12 eV of an edge is calculated out to 0.4 Å⁻¹ from it, and interpolated smoothly between the calculated directions. The conductivity mass is from the carriers' mean squared speed in those bands, by Boltzmann's weights. Their kT is set to two fifths of the phonons' energy, so that a parabolic band's current would be carried at that energy.", "For the coupling and the range of masses, a band is taken as a parabola in each direction, which understates α and the polaron's mass where it flattens further out. Where it doesn't reach the phonons' energy, the parabola is fitted where it comes nearest to that, and is rough. In the coupling, a split-off band counts by its Boltzmann factor at 300 K, or is left out if it's over 0.04 eV away and flat in some direction. A polaron's mass is the conductivity mass times the factor that Feynman's whole solution gives for the ellipsoid that best fits its band.", "The remaining notes are on the crystal's structure and ground state.", "Another structure of this formula, one from OQMD in space group P6_3mc, lies 21 meV per atom below the crystal."]}, "run_times": {"this_property": ["r²SCAN DFPT Γ-point phonons, permittivity and Born charges with their ground state (8 atoms, 120 k-points, further k-points of its own for the field's response): 77 s on 16 vCPUs (Intel Xeon).", "r²SCAN single point with band energies (8 atoms, 72 k-points, bands at 56 k-points): 8 s on 4 vCPUs (AMD EPYC).", "Together these used 21 vCPU-minutes."]}}